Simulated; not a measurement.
{"formula": "MnCoGe", "space_group": "P-62m", "property": "magnetocrystalline anisotropy and orbital moments", "method": {"name": "r²SCAN with spin–orbit coupling, in the projected form, by second variation, summed by tetrahedra, without the spins' canting", "program": "dft", "known_error": "On 20 ferromagnetic metals in our tests, given their measured structures and orders, it had the measured easy direction for 16 and the anisotropy constant within a factor of two for 10, but another order can reverse its sign. r²SCAN has no unique form for spins that can tilt. On 60 random magnets with small cells, in the DFT code but with smearing, older PAW data and coarser k-meshes, the spin–orbit part in its multicollinear form, which we trust less, differed from the projected form's by a median of 21%, and had the other sign for 6."}, "notes": ["The anisotropy is for 0 K, and includes the dipolar energy. We haven't tested the orbital moments against measurements.", "An element's sites are numbered as they come in the structure.", "The remaining notes are on the crystal's structure and ground state.", "r²SCAN can give a metal moments that are too large, or that the real one lacks, and can choose the wrong order.", "r²SCAN's large moments on Mn made several metals' volumes over 5% too large in our tests."], "structure": {"cell": {"a": 6.469, "c": 3.261}, "sites": [["Mn", "3f", 0.4007, 0, 0], ["Co", "3g", 0.74, 0, 0.5], ["Ge", "1a", 0, 0, 0], ["Ge", "2d", "1/3", "2/3", 0.5]], "relaxed_in": "r²SCAN", "starting_structure": "a calculated one from the Alexandria database"}, "values": {"anisotropy_constant_MJ_per_m3": -0.42, "anisotropy_energy_meV_per_magnetic_atom": -0.051, "easy_plane_at_right_angles_to": "c", "direction_is_clear_of_the_k_point_error": true, "field_that_turns_it_out_of_the_plane_T": 0.75, "spin_magnetisation_T": 1.39, "orbital_moments_μB": {"spins along c": {"Mn": 0.018, "Co": 0.042}, "spins along a": {"Mn": 0.021, "Co": 0.051}}}, "measured": ["Measured on MnCoGe (Pnma): saturation moment per atom 1.387 μB (polycrystal, 5 K, SQUID magnetometry).", "Measured on MnCoGe (TiNiSi type, Pnma): saturation moment per atom 1.38 μB (approximate).", "Measured on MnCoGe (TiNiSi type, Pnma): saturation moment per atom 1.38 μB."], "ground_state": {"method": "r²SCAN", "program": "dft", "energy_above_hull_meV_per_atom": 0, "magnetic_order": "ferromagnetic"}, "notes_on_the_results": {"notes": ["Spin–orbit coupling is added to the collinear state by second variation. In r²SCAN the spin moments within atomic spheres are Mn 3.56, Co 1.35, Ge1 −0.05, Ge2 −0.15 μB. The magnetic atoms are taken to be those of Mn and Co.", "The spins lie in the plane at right angles to c. Along c they cost 0.051 meV per magnetic atom more, so K = −0.42 MJ/m³, to within about 0.02 from the k-points and how they are summed.", "In meV per magnetic atom, the energy along a less that along c is made of −0.054 from spin–orbit coupling in second variation with smearing, −0.003 from removing the smearing and +0.006 from the dipolar fields between the atoms (without a sample's shape). Half the change in each element's spin–orbit energy is Mn +0.009, Co −0.063, Ge +0.001. That splits what two elements cause together equally between them, and would add up to the first part if second order were exact.", "Orbital moments are means over a site's atoms, projected on orthogonalised (Löwdin) atomic orbitals, in second variation, and positive where parallel to the atom's spin.", "As a magnet it has no easy axis, and so no magnetic hardness.", "The dipolar part is summed over the spin density of the run without spin–orbit coupling. It leaves out each atom's field on itself, taking an atom to be all the points that lie nearest to it.", "In its projected form, r²SCAN sees the spin density only along the direction that is being tested, so a tilt of the spins away from that direction has no exchange field. Symmetry lets the spins cant when they lie along some of these directions. The projected form leaves out the energy of that canting, which can exceed the whole anisotropy, and reverse its sign.", "The finest k-mesh has 3,456 points. The directions' energies are summed on it by tetrahedra, which have no smearing but converge more slowly with the k-mesh. The density, the spin and orbital moments and the elements' shares have a Gaussian smearing of 0.1 eV. The PAW data and the cutoff, of 561 eV, are the defaults of the DFT code."]}, "run_times": {"this_property": ["r²SCAN single point (9 atoms, 432 k-points, spin-polarised): 31 s on 4 vCPUs (Intel Xeon).", "NumPy and SciPy, dipolar sum over the spin density: 5 s on 4 vCPUs (Intel Xeon).", "r²SCAN single point with force-theorem magnetic anisotropy, continued from the converged state (9 atoms, 432 k-points, 3,456-point k-mesh for the non-self-consistent bands, spin-polarised): 3.5 min on 4 vCPUs (Intel Xeon).", "Together these used 17 vCPU-minutes."]}}